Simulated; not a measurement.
{"formula": "Ir2CuInB", "space_group": "P4/mmm", "property": "relaxed structure and formation energy", "method": {"name": "r²SCAN", "program": "our DFT code", "known_error": "On alloys and other crystals with few anions or none in our tests, it missed measured formation enthalpies by 0.05 eV per atom and volumes by 1.5% on average. Its competing phases and elements may have used any of our builds. Put on one zero, their energies agreed within 0.13 meV per atom in nine of ten, but about one magnetic run in fifty ended in another state."}, "notes": ["A learned potential took the relaxation's first steps, and DFT finished it. No distortion of lower symmetry was looked for, except any that an order of spins or orbitals brings, so the crystal may be unstable against one.", "The values with spin–orbit coupling rest on a further run, with no atom moved. All the others leave it out. In our tests on six compounds, our DFT code and VASP differed by 0.01 eV per atom on average in the coupling's effect on the formation energy.", "The hull is built from a list of measured and predicted phases of these elements, in the same method. Most of those were relaxed by a learned potential and then loosely by DFT, which in a few left the potential's cell as it was.", "In our tests the cohesive energies of 22 transition metals missed by 0.4 eV per atom on average, and a compound carries its elements' errors in proportion.", "The states at the Fermi level are averaged over about 0.1 eV.", "Our list of phases has no other structure of this formula, so none was compared."], "values": {"formation_energy_eV_per_atom": -0.149, "energy_above_hull_meV_per_atom": 88, "cohesive_energy_eV_per_atom": 5.5, "band_gap_eV": 0.0, "states_at_fermi_level_per_eV_per_atom": 0.18, "unenhanced_sommerfeld_coefficient_mJ_per_K2_per_mol_of_atoms": 0.42, "density_g_per_cm3": 13.82, "volume_Å3_per_atom": 13.79, "magnetic_order": "none", "formation_energy_with_spin_orbit_eV_per_atom": -0.127, "band_gap_with_spin_orbit_eV": 0.0, "states_at_fermi_level_with_spin_orbit_per_eV_per_atom": 0.2, "dimensions_of_bonding": 3, "is_polar": false, "nearest_neighbours_Å": {"Cu–B": 2.03, "Ir–B": 2.06, "Ir–In": 2.89}, "neighbours": {"Ir": "2 B at 2.06 Å (180° apart), 4 Cu at 2.89 Å, 4 In at 2.89 Å and 4 Ir at 2.91 Å", "Cu": "2 B at 2.03 Å (180° apart), 8 Ir at 2.89 Å and 4 In at 2.91 Å", "In": "8 Ir at 2.89 Å and 4 Cu at 2.91 Å [cuboctahedron]", "B": "2 Cu at 2.03 Å and 4 Ir at 2.06 Å [BCu₂Ir₄ octahedron]"}, "lowest_mixture_of_other_formulas": [{"formula": "Ir9In5B4", "space_group": "P-62m", "share_of_atoms": 0.72, "formation_energy_eV_per_atom": -0.293, "structure_is_from": "the Materials Project"}, {"formula": "Cu", "share_of_atoms": 0.16}, {"formula": "IrCuB", "space_group": "Fdd2", "share_of_atoms": 0.12, "formation_energy_eV_per_atom": -0.214, "structure_is_from": "the Materials Project"}], "energy_above_that_mixture_meV_per_atom": 88}, "structure": {"cell": {"a": 4.119, "c": 4.062}, "sites": [["Ir", "2e", 0, 0.5, 0.5], ["Cu", "1a", 0, 0, 0], ["In", "1c", 0.5, 0.5, 0], ["B", "1b", 0, 0, 0.5]], "relaxed_in": "r²SCAN", "before_relaxation": {"source": "a calculated one from the Alexandria database", "space_group": "P4/mmm", "cell": {"a": 4.155, "c": 4.107}, "sites": [["Ir", "2e", 0, 0.5, 0.5], ["Cu", "1a", 0, 0, 0], ["In", "1c", 0.5, 0.5, 0], ["B", "1b", 0, 0, 0.5]]}}, "notes_on_the_results": {"notes": ["The formation energy is relative to fcc Ir, fcc Cu, tetragonal In and α-rhombohedral B.", "No lower state came from starting with parallel spins."]}, "run_times": {"relaxation_and_ground_state": ["The learned potential PET-MAD, first guess at the structure, which DFT may not use (5 atoms): 11 s on 4 vCPUs (AMD EPYC).", "Our DFT code, r²SCAN single point, 5 runs (5 atoms): from 6 s to 14 s (both of those: 432 k-points, spin-polarised, light settings) on 4 vCPUs, summing to 48 s.", "Our DFT code, r²SCAN relaxation (5 atoms, 588 k-points, 5 steps): 15 s on 4 vCPUs (Intel Xeon).", "Our DFT code, r²SCAN single point with band energies (5 atoms, 640 k-points, bands at 283 k-points): 7 s on 4 vCPUs (AMD EPYC).", "Our DFT code, r²SCAN single point with density of states (5 atoms, 250 k-points, 2,000-point k-mesh for the density of states): 12 s on 4 vCPUs (Intel Xeon).", "Our DFT code, r²SCAN+SOC single point with density of states (5 atoms, 250 k-points, 2,000-point k-mesh for the density of states): 21 s on 16 vCPUs (Intel Xeon).", "Together these used 12 vCPU-minutes."]}}